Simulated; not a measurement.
{"formula": "BiInS2", "space_group": "C2/m", "property": "vacancy", "of": {"defect": "Bi vacancy", "charge": 0}, "method": {"name": "r²SCAN+rVV10 supercell, relaxed in a fixed cell", "program": "dft", "known_error": "In 25 pure metals the vacancy's energy was 0.3 eV from the measured one on average and up to 1.1 eV off; no alloy or metallic compound was checked, and of magnetic compounds only two oxides, whose O vacancies were 0.3 and 0.9 eV too high."}, "notes": ["The values leave out spin–orbit coupling."], "caution": "Some of these results are doubtful; see the notes after them.", "values": {"formation_energy_with_its_atom_put_in_its_element_eV": null, "element_as": null, "change_of_net_moment_muB": null}, "structure": {"cell": {"a": 16.721, "b": 3.987, "c": 6.389, "beta": 91.21}, "sites": [["Bi", "4i", 0.2466, 0, 0.6823], ["In", "2a", 0, 0, 0], ["In", "2d", 0, 0.5, 0.5], ["S", "4i", 0.0852, 0, 0.6631], ["S", "4i", 0.4156, 0, 0.828]], "relaxed_in": "r²SCAN+rVV10", "starting_structure": "a calculated one from the Alexandria database"}, "ground_state": {"method": "r²SCAN+rVV10", "program": "dft", "energy_above_hull_meV_per_atom": 32, "magnetic_order": "none"}, "notes_on_the_results": {"notes": ["Another defect let the crystal relax to a form that is 5 meV per atom lower, so the crystal may be unstable, though in a metal so small a gain may come from the sampling of k-points.", "Its energy isn't settled. Of the 25 atoms over 5.1 Å away, it moves 1 by more than the 0.5 Å that is allowed. The largest such move is Bi's 0.92 Å, so the supercell may be too small for it, or the crystal unstable. In a supercell of 48 atoms that repeats every 12.0 Å, the calculation gave 0.48 eV for the vacancy, against rhombohedral Bi (space group R-3m). The vacancy is set against the supercell relaxed without it, which lies 0.07 eV under the undistorted crystal. A lone vacancy's energy in this crystal may be very different, so nothing here counts as a value. A learned potential (PET-OMat) gave DFT its first guess.", "The remaining notes are on the crystal's structure and ground state.", "Spin–orbit coupling takes the ground state's density of states at the Fermi level from 0.03 to 0.06 per eV per atom."]}, "run_times": {"this_property": ["The learned potential PET-OMat, relaxations of a supercell with a vacancy (47 atoms, 1 defect position): 96 s on 16 vCPUs (AMD EPYC).", "r²SCAN+rVV10 relaxation in a fixed cell, 4 runs (16 k-points): from 53 s (47 atoms, 10 steps) to 89 s (47 atoms, 12 steps) on 16 vCPUs (AMD EPYC), summing to 4.8 min.", "r²SCAN+rVV10 single point, 4 runs: from 14 s (8 atoms, 750 k-points) to 3.0 min (47 atoms, 5×5×5 k-mesh) on 16 vCPUs (AMD EPYC), summing to 6.4 min.", "r²SCAN+rVV10 single point (8 atoms, 96 k-points): 15 s on 4 vCPUs (AMD EPYC).", "Together these used 3.4 vCPU-hours.", "Its runs, timed or not, include those on the perfect crystal, but not any shared ones behind its element's energy."]}}